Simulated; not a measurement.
{"formula": "C14H12N4O4", "space_group": "P-1", "property": "effective masses", "method": {"name": "r²SCAN+rVV10 without spin–orbit coupling or phonons, as the bare bands' conductivity masses, averaged over each edge's carriers at 300 K", "program": "The DFT code and BoltzTraP2 26.3.1"}, "notes": ["A carrier's mass is the harmonic mean over directions.", "The distance to the next band is the least at one k-point, among the states within 0.1 eV of the edge.", "A density-of-states mass gives the effective density of states at 300 K, and can lie under the conductivity mass where a band isn't parabolic.", "Coordinates of k are in the reciprocal axes of the conventional cell."], "caution": "The crystal's structure or ground state is in some doubt; see the notes after the results.", "structure": {"cell": {"a": 7.803, "b": 8.444, "c": 10.63, "alpha": 94.93, "beta": 104.65, "gamma": 103.64}, "sites": [["C", "2i", 0.0177, 0.2577, 0.3581], ["C", "2i", 0.0292, 0.8251, 0.3154], ["C", "2i", 0.0435, 0.2791, 0.4973], ["C", "2i", 0.1226, 0.3723, 0.1804], ["C", "2i", 0.1371, 0.3832, 0.3155], ["C", "2i", 0.1471, 0.2813, 0.7707], ["C", "2i", 0.1746, 0.4095, 0.5847], ["C", "2i", 0.1683, 0.9686, 0.1571], ["C", "2i", 0.2331, 0.9524, 0.5045], ["C", "2i", 0.268, 0.5185, 0.4046], ["C", "2i", 0.2882, 0.5339, 0.5395], ["C", "2i", 0.2893, 0.0162, 0.4042], ["C", "2i", 0.3814, 0.6385, 0.3547], ["C", "2i", 0.4113, 0.7232, 0.9608], ["H", "2i", 0.0732, 0.0424, 0.124], ["H", "2i", 0.1389, 0.3181, 0.8693], ["H", "2i", 0.1289, 0.8525, 0.0903], ["H", "2i", 0.2555, 0.2175, 0.7757], ["H", "2i", 0.2915, 0.9797, 0.6092], ["H", "2i", 0.3079, 0.0366, 0.1628], ["H", "2i", 0.279, 0.6422, 0.9601], ["H", "2i", 0.2851, 0.8222, 0.811], ["H", "2i", 0.3983, 0.684, 0.7113], ["H", "2i", 0.4073, 0.1137, 0.4054], ["H", "2i", 0.4558, 0.8225, 0.0448], ["H", "2i", 0.4874, 0.348, 0.0286], ["O", "2i", 0.1022, 0.864, 0.7207], ["O", "2i", 0.1949, 0.4302, 0.7161], ["O", "2i", 0.4014, 0.7894, 0.8408], ["O", "2i", 0.4154, 0.6606, 0.6207], ["N", "2i", 0.0693, 0.8325, 0.4468], ["N", "2i", 0.1118, 0.363, 0.069], ["N", "2i", 0.1628, 0.9341, 0.2881], ["N", "2i", 0.4705, 0.735, 0.3098]], "relaxed_in": "r²SCAN+rVV10", "starting_structure": "a measured one from the Crystallography Open Database"}, "values": {"electron_mass_mₑ": 3.8, "electron_masses_by_direction_mₑ": {"at 13° from b": 2.0, "at 15° from c": 4.2, "at 11° from the normal to the bc plane": 17}, "electron_density_of_states_mass_mₑ": 3.9, "effective_density_of_conduction_states_at_300_K_per_cm3": 1.9e+20, "conduction_bottom_at": "zone-boundary point k = (0, 0, 0.5)", "distance_to_the_next_conduction_band_eV": 0.33, "hole_mass_mₑ": 9.4, "hole_masses_by_direction_mₑ": {"at 21° from [11−1]": 6.7, "at 17° from [1−10]": 10, "at 17° from [111]": 14}, "hole_density_of_states_mass_mₑ": 6.6, "effective_density_of_valence_states_at_300_K_per_cm3": 4.2e+20, "valence_top_at": "zone-boundary point k = (−0.5, 0.5, 0.5)", "distance_to_the_next_valence_band_eV": 0.07}, "ground_state": {"method": "r²SCAN+rVV10", "program": "dft", "energy_above_hull_meV_per_atom": 306, "magnetic_order": "none"}, "notes_on_the_results": {"notes": ["The remaining notes are on the crystal's structure and ground state.", "In our tests on crystals of molecules, so narrow a gap in r²SCAN+rVV10 was typically 25 to 40% narrower than HSE06's, which may itself be too narrow."], "on_the_method": {"known_error": "We have no test on crystals of molecules or on bands as narrow as its electrons' and holes', whose masses depend strongly on the functional, and whose real carriers often hop as small polarons."}}, "run_times": {"this_property": ["r²SCAN+rVV10 single point with band energies, 5 runs (68 atoms, 18 k-points): from 29 s (bands at 21 k-points) to 1.8 min (bands at 320 k-points) on 16 vCPUs (Intel Xeon), summing to 5.8 min.", "BoltzTraP2, band interpolation and Boltzmann transport (68 atoms, 4 bands, 327 irreducible k-points): 3 s on 4 vCPUs (AMD EPYC).", "Together these used 92 vCPU-minutes."]}}